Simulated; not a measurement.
{"material": "amorphous Zr₀.₉Be₀.₁O₁.₉ on GaN", "family": "amorphous insulators on GaN and silicon carbide", "design": {"channel": "GaN", "host": "Zr", "guest": "Be", "share": 0.1, "nitrogen": 0}, "what": "one cell of amorphous Zr₀.₉Be₀.₁O₁.₉", "formula": "Be4Zr32O68", "method": "Quenched from the melt with the learned potential PET-MAD, which also gave the vibrations, and relaxed with its cell in r²SCAN (our DFT code). The gap with vibrations is from one snapshot, so its difference from the gap at rest is noisy. A gap is at Γ. It passes over one filled level for every 20 anions, and up to as many empty ones that are spread over fewer than ten atoms. The optical permittivity is from r²SCAN in VASP.", "check_against_measurements": {"summary": "Barriers for holes were compared with 18 photoemission values from three groups, mostly of simple oxides on GaN. A change of insulator within one group's values was 0.63 eV off, against 1.03 eV for predicting no change, but among the metal oxides alone it was hardly better than predicting no change. Barriers for electrons failed the same check (1.6 eV off, no better than no change), and oxynitrides, the interface's own dipole and the other properties are unchecked.", "properties": {"barrier for holes": {"bar": "missed, with an error in a change of 0.63 eV, where 0.5 was allowed and predicting no change gives 1.03", "least_change_taken_as_resolved": "0.65 eV"}}, "failed": {"barrier for electrons": "an error in a change of 1.63 eV, against a bar of 0.50 and 1.60 for predicting no change"}}, "known_limit": "Against 12 measured cases on GaN and SiC, ten of this method's conduction edges were within about 0.8 eV, as often high as low. MgO's was about 3 eV too low, and that of an oxide of Al and Ti 1.5 eV too high. So a change in the barrier for electrons between insulators was no better than predicting none.", "caveats": ["By our own rule, a cell is partly crystallised if its cations' strongest Bragg peak is over half a perfect crystal's. Glassy ones have 0.15 to 0.4 of it, and some lie between.", "The hybrid's gaps of these glasses can miss those of real films by about 2 eV either way. Silica's is 9.9 eV against a measured 8.9 (Afanas'ev and Stesmans, 2000), and MgO's barriers on GaN are 2.3 eV for holes and 0.1 for electrons, against a measured 1.2 and 2.8 (Supardan and colleagues, 2019)."], "quench_ps": 13.8, "partly_crystallised": false, "density_g_cm3": 5.219, "optical_permittivity_zz": 4.522, "gap_ev": {"r2scan": 4.025, "hse06": 5.111, "dielectric_dependent_pbe0": 5.603, "dielectric_dependent_pbe0_with_vibrations": 5.347}, "cations": {"Be": {"anions_around": 3.75, "median_bond_angstrom": 1.642}, "Zr": {"anions_around": 6.656, "median_bond_angstrom": 2.13}}, "largest_force_left_ev_angstrom": 0.043, "structure_from_learned_potential": {"lattice_angstrom": [[10.901, 0.0, 0.0], [0.0, 10.901, 0.0], [0.0, 0.0, 10.901]], "sites_fractional": [["Be", 0.9105, 0.8033, 0.0675], ["Zr", 0.0579, 0.5832, 0.0621], ["O", 0.7131, 0.7534, 0.7319], ["O", 0.6468, 0.9511, 0.2507], ["O", 0.957, 0.182, 0.1391], ["O", 0.3326, 0.1336, 0.43], ["O", 0.1882, 0.6758, 0.208], ["Zr", 0.6584, 0.2247, 0.2984], ["O", 0.5972, 0.5571, 0.5168], ["Zr", 0.8314, 0.2882, 0.059], ["Be", 0.734, 0.9872, 0.1264], ["O", 0.0376, 0.7348, 0.4489], ["Zr", 0.173, 0.2219, 0.4591], ["Zr", 0.5236, 0.19, 0.015], ["Be", 0.7169, 0.5104, 0.14], ["Zr", 0.8555, 0.6931, 0.3444], ["O", 0.7089, 0.1403, 0.1023], ["O", 0.8298, 0.0199, 0.5638], ["O", 0.2113, 0.5773, 0.4868], ["O", 0.3132, 0.8166, 0.0764], ["O", 0.2543, 0.8961, 0.8276], ["Zr", 0.3517, 0.6262, 0.1034], ["Zr", 0.9786, 0.022, 0.2553], ["O", 0.4663, 0.6346, 0.9474], ["Zr", 0.2974, 0.5049, 0.6405], ["O", 0.5849, 0.108, 0.4396], ["O", 0.4505, 0.3869, 0.0468], ["Zr", 0.39, 0.9585, 0.4655], ["O", 0.4158, 0.7436, 0.421], ["O", 0.0371, 0.063, 0.4476], ["O", 0.81, 0.0348, 0.8216], ["O", 0.5557, 0.9003, 0.5479], ["O", 0.2239, 0.8852, 0.497], ["O", 0.2304, 0.6153, 0.9572], ["Zr", 0.4999, 0.8911, 0.1447], ["O", 0.2017, 0.6687, 0.7111], ["Zr", 0.5496, 0.6254, 0.3423], ["Zr", 0.3856, 0.3437, 0.2372], ["O", 0.3782, 0.2009, 0.8832], ["O", 0.5101, 0.3336, 0.3818], ["O", 0.8337, 0.7841, 0.9358], ["O", 0.8904, 0.5072, 0.6966], ["Zr", 0.0932, 0.3078, 0.1994], ["Zr", 0.7228, 0.1968, 0.7836], ["O", 0.7125, 0.5389, 0.996], ["O", 0.9254, 0.6857, 0.1689], ["O", 0.6875, 0.7561, 0.4295], ["Zr", 0.999, 0.9128, 0.5592], ["O", 0.4943, 0.8551, 0.7999], ["O", 0.0099, 0.2939, 0.3739], ["O", 0.4191, 0.0246, 0.0295], ["O", 0.1222, 0.461, 0.6798], ["O", 0.6398, 0.3034, 0.9193], ["Zr", 0.0311, 0.6153, 0.6038], ["O", 0.8729, 0.9351, 0.1257], ["Zr", 0.2531, 0.0387, 0.1409], ["Zr", 0.577, 0.7288, 0.6141], ["O", 0.7063, 0.3703, 0.1746], ["O", 0.9596, 0.4224, 0.1245], ["O", 0.8661, 0.2823, 0.8795], ["Zr", 0.4004, 0.0219, 0.8122], ["O", 0.5102, 0.7142, 0.1778], ["O", 0.0615, 0.7866, 0.0157], ["Zr", 0.9987, 0.3438, 0.7507], ["O", 0.5823, 0.0778, 0.8485], ["O", 0.6013, 0.2873, 0.6574], ["O", 0.4042, 0.0705, 0.6382], ["O", 0.2022, 0.4499, 0.1067], ["O", 0.8822, 0.8817, 0.3731], ["Zr", 0.7067, 0.9536, 0.43], ["Zr", 0.0741, 0.9233, 0.8736], ["Zr", 0.8122, 0.6181, 0.8492], ["O", 0.9662, 0.7642, 0.6822], ["O", 0.4973, 0.1941, 0.1983], ["O", 0.41, 0.528, 0.2603], ["O", 0.1132, 0.3037, 0.8876], ["O", 0.2701, 0.2325, 0.1087], ["O", 0.712, 0.5921, 0.2562], ["O", 0.7546, 0.3231, 0.4374], ["O", 0.8117, 0.1114, 0.337], ["O", 0.9718, 0.5531, 0.9083], ["O", 0.056, 0.9949, 0.7088], ["Zr", 0.2747, 0.3468, 0.9436], ["Zr", 0.3294, 0.7233, 0.83], ["Be", 0.1665, 0.8035, 0.1242], ["Zr", 0.8945, 0.196, 0.4926], ["O", 0.2296, 0.3493, 0.3319], ["O", 0.3745, 0.4421, 0.8097], ["O", 0.3799, 0.9564, 0.2748], ["O", 0.4296, 0.6438, 0.6833], ["O", 0.3143, 0.3316, 0.5683], ["O", 0.0554, 0.2383, 0.607], ["Zr", 0.6922, 0.9021, 0.8552], ["Zr", 0.4717, 0.231, 0.5405], ["O", 0.1274, 0.9074, 0.2169], ["O", 0.8343, 0.2826, 0.6522], ["Zr", 0.7426, 0.4488, 0.5781], ["O", 0.1447, 0.1307, 0.2642], ["Zr", 0.2217, 0.7278, 0.3902], ["Zr", 0.5492, 0.4777, 0.8915], ["O", 0.8713, 0.5632, 0.4785], ["O", 0.1375, 0.0356, 0.9937], ["O", 0.6648, 0.5177, 0.7541], ["O", 0.6462, 0.9149, 0.0294]]}, "structure_after_r2scan": {"lattice_angstrom": [[10.734, 0.065, -0.028], [0.065, 11.175, -0.346], [-0.028, -0.346, 10.736]], "sites_fractional": [["Be", 0.9176, 0.7992, 0.0699], ["Zr", 0.0614, 0.5763, 0.0616], ["O", 0.7133, 0.7421, 0.7285], ["O", 0.6433, 0.939, 0.2526], ["O", 0.9563, 0.1827, 0.1367], ["O", 0.3176, 0.1261, 0.4367], ["O", 0.1984, 0.689, 0.2003], ["Zr", 0.6517, 0.2293, 0.2983], ["O", 0.5979, 0.5766, 0.5185], ["Zr", 0.8287, 0.2826, 0.0522], ["Be", 0.7334, 0.9802, 0.1395], ["O", 0.0523, 0.7287, 0.4388], ["Zr", 0.1646, 0.2293, 0.466], ["Zr", 0.5572, 0.1383, 0.0093], ["Be", 0.7275, 0.4958, 0.1473], ["Zr", 0.8659, 0.7048, 0.3467], ["O", 0.7193, 0.1342, 0.1184], ["O", 0.7802, 0.0841, 0.5943], ["O", 0.2232, 0.5797, 0.4946], ["O", 0.3194, 0.7992, 0.0467], ["O", 0.2539, 0.8861, 0.8084], ["Zr", 0.359, 0.6054, 0.099], ["Zr", 0.9789, 0.0345, 0.2558], ["O", 0.4734, 0.6231, 0.9401], ["Zr", 0.2908, 0.5, 0.6518], ["O", 0.5654, 0.1028, 0.4272], ["O", 0.4304, 0.4238, 0.0567], ["Zr", 0.4003, 0.9638, 0.4555], ["O", 0.4288, 0.7566, 0.4353], ["O", 0.0294, 0.0739, 0.4505], ["O", 0.8644, 0.9821, 0.8419], ["O", 0.5639, 0.912, 0.5535], ["O", 0.2293, 0.8819, 0.4814], ["O", 0.2288, 0.5932, 0.9593], ["Zr", 0.4926, 0.8789, 0.1319], ["O", 0.1881, 0.652, 0.7335], ["Zr", 0.5638, 0.6385, 0.341], ["Zr", 0.38, 0.3564, 0.24], ["O", 0.3923, 0.1873, 0.8887], ["O", 0.4977, 0.3285, 0.3881], ["O", 0.8117, 0.7659, 0.9567], ["O", 0.8893, 0.5428, 0.6961], ["Zr", 0.0859, 0.314, 0.2063], ["Zr", 0.7238, 0.1886, 0.7542], ["O", 0.713, 0.5139, 0.0029], ["O", 0.9355, 0.6877, 0.1699], ["O", 0.6938, 0.7675, 0.4197], ["Zr", 0.0481, 0.9143, 0.5401], ["O", 0.4957, 0.8482, 0.7933], ["O", 0.0001, 0.3005, 0.3796], ["O", 0.4126, 0.0112, 0.0175], ["O", 0.1069, 0.4604, 0.6522], ["O", 0.6391, 0.282, 0.9324], ["Zr", 0.0376, 0.628, 0.6042], ["O", 0.8711, 0.9269, 0.1376], ["Zr", 0.2466, 0.0494, 0.1282], ["Zr", 0.5553, 0.7436, 0.6239], ["O", 0.7057, 0.3639, 0.1826], ["O", 0.9501, 0.4188, 0.1221], ["O", 0.8697, 0.2559, 0.8688], ["Zr", 0.3912, 0.0083, 0.8051], ["O", 0.5098, 0.7106, 0.1775], ["O", 0.0584, 0.782, 0.0028], ["Zr", 0.9898, 0.3693, 0.7589], ["O", 0.6094, 0.0579, 0.8257], ["O", 0.5815, 0.2741, 0.677], ["O", 0.3999, 0.0665, 0.6367], ["O", 0.1936, 0.4546, 0.1278], ["O", 0.8919, 0.893, 0.4027], ["Zr", 0.7068, 0.9631, 0.436], ["Zr", 0.0525, 0.9304, 0.8458], ["Zr", 0.798, 0.6059, 0.8623], ["O", 0.9989, 0.7961, 0.6788], ["O", 0.4944, 0.2096, 0.1774], ["O", 0.4021, 0.5428, 0.2831], ["O", 0.1186, 0.3223, 0.8806], ["O", 0.2601, 0.2405, 0.1103], ["O", 0.7247, 0.5892, 0.2578], ["O", 0.7427, 0.3332, 0.4402], ["O", 0.8045, 0.1116, 0.3456], ["O", 0.9614, 0.5282, 0.9093], ["O", 0.0829, 0.0133, 0.6937], ["Zr", 0.2848, 0.3299, 0.9441], ["Zr", 0.3227, 0.722, 0.8475], ["Be", 0.1681, 0.8058, 0.1085], ["Zr", 0.8847, 0.2137, 0.5014], ["O", 0.2274, 0.3503, 0.3415], ["O", 0.3773, 0.4246, 0.8071], ["O", 0.3793, 0.9551, 0.2601], ["O", 0.4167, 0.6422, 0.6863], ["O", 0.3041, 0.3258, 0.5763], ["O", 0.0412, 0.2439, 0.6167], ["Zr", 0.713, 0.8908, 0.8537], ["Zr", 0.4602, 0.2262, 0.5436], ["O", 0.1277, 0.9217, 0.1964], ["O", 0.8229, 0.3236, 0.6561], ["Zr", 0.7481, 0.478, 0.5706], ["O", 0.1417, 0.1397, 0.266], ["Zr", 0.2432, 0.709, 0.3861], ["Zr", 0.5492, 0.4549, 0.8917], ["O", 0.8763, 0.5777, 0.4737], ["O", 0.1416, 0.0345, 0.9772], ["O", 0.6618, 0.5076, 0.7576], ["O", 0.638, 0.9423, 0.0251]]}, "run_times": ["r²SCAN and HSE06 on the channel's crystal in our DFT code (4 atoms): 11 s on 16 vCPUs (Intel Xeon).", "melt, quench and vibrations of the glass with PET-MAD, 6 runs (104 atoms): 882 to 2,017 s each on 4 vCPUs (AMD EPYC, Intel Xeon).", "r²SCAN relaxation of the glass in our DFT code, 6 runs (104 atoms): 118 to 495 s each on 16 vCPUs (AMD EPYC, Intel Xeon).", "levels of the glass in our DFT code, once with HSE06 and twice with dielectric-dependent PBE0, 6 runs (104 atoms): 211 to 685 s each on 16 vCPUs (AMD EPYC, Intel Xeon).", "melt and quench of the insulator on the channel with PET-MAD, 10 runs (284 atoms): 765 to 1,782 s each on 16 vCPUs (AMD EPYC, Intel Xeon).", "r²SCAN relaxation of the stack in our DFT code, 10 runs (374 atoms): 392 to 800 s each on 16 vCPUs (AMD EPYC, Intel Xeon)."]}